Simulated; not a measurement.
{"formula": "K2TeSe2", "space_group": "Cmc2_1", "property": "Bader charges", "method": {"name": "r²SCAN+rVV10, with Bader's analysis of the density", "program": "our DFT code", "known_error": "In our tests on over 100 crystals, our DFT code's and VASP's mean charges of an element differed by 0.01 e in the median, and by about 0.3 e at most, in perchlorates, where our DFT code's match a calculation with all the electrons."}, "notes": ["A Bader charge is not an oxidation state: in a salt it's usually smaller, and in an alloy it also counts how the atoms share the space.", "Our own script averages the atoms' charges, and gives any maximum of the density on a bond between two like atoms of a non-metal or metalloid to those atoms.", "The values leave out spin–orbit coupling.", "The remaining notes are on the crystal's structure and ground state.", "Without spin–orbit coupling, a narrow gap in r²SCAN+rVV10 of a compound of Sb, Te, Hg or Tl can be too wide as well as too narrow."], "structure": {"cell": {"a": 7.807, "b": 10.419, "c": 7.697}, "sites": [["K", "4a", 0, 0.0802, 0], ["K", "4a", 0, 0.3983, 0.1975], ["Te", "4a", 0, 0.2773, 0.6326], ["Se", "8b", 0.2519, 0.1556, 0.3388]], "relaxed_in": "r²SCAN+rVV10", "starting_structure": "a calculated one, made by putting other elements into a structure from the Materials Project or the Crystallography Open Database and relaxing it with the learned potential PET-OMat"}, "values": {"mean_charges_e": {"K": 0.8, "Te": 0.17, "Se": -0.89}, "mean_basin_volumes_Å3": {"K": 21.6, "Te": 36.0, "Se": 38.7}}, "ground_state": {"method": "r²SCAN+rVV10", "program": "our DFT code", "energy_above_hull_meV_per_atom": 0, "magnetic_order": "none"}, "run_times": {"this_property": ["Our DFT code, r²SCAN+rVV10 single point with Bader charges (10 atoms, 128 k-points): 58 s on 4 vCPUs (Intel Xeon)."]}}